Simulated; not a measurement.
{"title": "AsH₂C(CH₃)₃(g) → AsHC(CH₃)₃* + H*, at two bonded surface atoms (bare In and bare P) on InP(110)", "sort": "dissociative adsorption", "process": "epitaxy on InP from the vapour, or its doping, pretreatment or contamination", "equation": "AsH₂C(CH₃)₃(g) → AsHC(CH₃)₃* + H*", "surface": "InP(110): unreconstructed, and the face of cleavage rather than the usual one of growth. It is clean. The site is two bonded surface atoms (In and P), which are bare. In the equation, * marks a group on the surface.", "molecules": ["tert-butylarsine"], "series": [{"series": "dissociative adsorption, as the reaction changes (crystal: InP; face: (110); cover of the other sites: none; at two bonded surface atoms (bare In and bare P))", "what_changes": "the reaction", "here": "AsH₂C(CH₃)₃(g) → AsHC(CH₃)₃* + H*"}, {"series": "dissociative adsorption, as the face changes (reaction: AsH₂C(CH₃)₃(g) → AsHC(CH₃)₃* + H*; crystal: InP; cover of the other sites: none)", "what_changes": "the face", "here": "(110), at two bonded surface atoms (bare In and bare P)"}, {"series": "dissociative adsorption, as the crystal changes (reaction: AsH₂C(CH₃)₃(g) → AsHC(CH₃)₃* + H*; face: (110); cover of the other sites: none; site: two bonded surface atoms)", "what_changes": "the crystal", "here": "InP, at two bonded surface atoms (bare In and bare P)"}, {"series": "dissociative adsorption, as the site changes (reaction: AsH₂C(CH₃)₃(g) → AsHC(CH₃)₃* + H*; crystal: InP; face: (110); cover of the other sites: none)", "what_changes": "the site", "here": "at two bonded surface atoms (bare In and bare P)"}], "method": {"slab": "The slab has 5 atomic layers, and was built at the bulk's r²SCAN+rVV10 lattice constants. Its lowest layer is held, as is the underside's ending of H. The top's reconstruction and cover were chosen, and weren't tested against others. For this record DFT relaxed all but the 24 held atoms of the slab's 72 (In₃₀P₃₀H₁₂), in a periodic cell of 12.49 by 11.77 Å at 90° (1.47 nm²) that is 27.5 Å high. Any DFT that went into making the slab beforehand, as for its lattice constants, was done in our DFT code, another plane-wave PAW code.", "dft": "Plane-wave PAW DFT in VASP 6.6.1, with a cutoff of 500 eV, a 2×2 mesh of k-points shifted from Γ by 0.5 and 0.5 of a step, Gaussian smearing of 0.02 eV and a dipole correction. Each gas is one molecule in a box, at the same cutoff. The PAW datasets are VASP's As_d, C_GW_new, H_GW, In_d and P_h, whose projectors are applied in real space on slabs. Structures were converged on r²SCAN+rVV10's own forces, to 0.03 eV/Å unless a doubt says otherwise, by our optimiser, in which a learned potential only chooses the next point. Each energy is then a single point from a fresh start, with its total moment held at a whole number. Where a closed shell on a slab had orbitals that polarise easily, or a narrow gap, a start with opposed moments was tried too, and a triplet if that won, if the gap was narrow or, in r²SCAN+rVV10, if one atom had filled and empty levels close together. A molecule with a small gap was tried at other total moments. Other methods began from r²SCAN+rVV10's moments, and on a slab kept an open shell's total. The lowest state is given, and that search can miss a lower one. The values in HSE06-D3(BJ), rev-vdW-DF2 and RPBE are such single points on r²SCAN+rVV10's structures, and not those methods' own minima or saddles. RPBE has no dispersion term, so can put a state that dispersion binds, as it does a large adsorbed molecule, far too high. Short launches in RPBE start each run, seed its spins, and print the charges of r²SCAN+rVV10's orbitals, which they then hold still. Their energies and forces, of which VASP can warn, aren't used.", "search": "Paths were searched with the potential PET-MAD (PET-MAD-S 1.6, learned from r²SCAN without spin), with D3(BJ) added. From 2 choices of reacting atoms it relaxed 112 poses with the bonds half made, tried to climb from 16 of them to saddles, and drove the bonds from 10 other starts, and found 21 paths, repeats included. The choices were of these sorts: AsHC(CH₃)₃ goes to the In atom and H to the P atom; AsHC(CH₃)₃ goes to the P atom and H to the In atom. 2 of the lowest paths were then tried in DFT. The record gives one that runs downhill from the gas if there is one, and otherwise the lowest, preferring those without side reactions. Each saddle has a negative curvature in DFT, and was followed down on both sides. A lower path, or another reaction altogether, may exist. Any barrier between the gas and the path's start wasn't searched for in DFT.", "zero_point_terms": "They are harmonic, from the vibrations of 10 atoms at and around the reacting bonds, with all the others held. Each is for r²SCAN+rVV10's own states, and needn't suit a method whose value is between others. None is given for a value whose free molecule isn't wholly among those atoms. DFT's are from central differences of 0.03 Å, which soften the turning of an X–H, so that a free H₂'s or HF's reads up to about 200i cm⁻¹. "}, "known_errors": ["This sort of step missed our check against measurements. Against 3 measured activation energies of hydrides' and HCl's sticking on Si(001) and Ge(001), with zero-point terms added and the lowest of our mechanisms for each, r²SCAN+rVV10 was off by 0.33 eV on average (98% of their mean size), and too low in each. On the same structures the error was 0.26 eV (77%) in HSE06-D3(BJ), 0.21 eV (62%) in rev-vdW-DF2, 0.19 eV (57%) in RPBE. An apparent activation energy of sticking is only a rough measure of the saddle's energy from the gas. These checks, and any counts of repeated searches, are from calculations in our DFT code, another code. On our DFT code's structures for 81 cases, VASP's barriers and energies differed from that code's by a mean 0.016 eV in r²SCAN+rVV10 (1.4% of their mean size), by 0.009 eV or less in HSE06-D3(BJ) and RPBE (under 1%), and by 0.031 eV in rev-vdW-DF2 (3%). In the 38 quickest of 64 cases that were repeated whole, r²SCAN+rVV10's values differed by a median 0.013 eV (1%). But three of those searches ended with another path or site, and had values up to fourfold, or 1.5 eV, apart.", "In 94 random steps of this kind, a second search with two to four times the tries found a path more than 0.1 eV lower, or one with no barrier, in 6, where barriers averaged 1.0 eV. Six slower ones hadn't ended, and neither search can find a mechanism that wasn't among its routes.", "In our DFT code, a finer k-mesh moved barriers and reaction energies by under 0.01 eV on average (under 1%), and by 0.17 eV at most.", "Energies are electronic ones, extrapolated to no smearing, with no zero-point, thermal or entropy terms and no spin–orbit coupling. They hold for this slab and coverage, and the slab's size wasn't varied for this case."], "reacting_bonds": {"site_and_mechanism": "AsHC(CH₃)₃ goes to the In atom and H to the P atom", "bonds_to_form": ["As73–In8", "H87–P4"], "bonds_to_break": ["As73–H87"]}, "outcome": "One saddle was found on the path.", "values": [{"quantity": "barrier", "definition": "The energy of the saddle less that of the adsorbed complex. The path itself starts 0.11 eV above the latter, and no barrier between those two was calculated.", "eV": {"r²SCAN+rVV10": 1.09, "HSE06-D3(BJ)": 1.19, "rev-vdW-DF2": 1.04, "RPBE": 0.97}, "agreement": "The slab's 3 methods with dispersion span 0.15 eV, or 14% of r²SCAN+rVV10's value.", "zero_point_term_to_add_eV": {"r²SCAN+rVV10": -0.1}}, {"quantity": "saddle's energy from the gas", "definition": "The energy of the saddle less that of the reactants apart. It's negative where the saddle lies below the gas's level.", "eV": {"r²SCAN+rVV10": 0.08, "HSE06-D3(BJ)": -0.04, "rev-vdW-DF2": 0.17, "RPBE": 0.85}, "agreement": "The slab's 3 methods with dispersion disagree on the sign, and span 0.21 eV. RPBE, without dispersion, has the same sign as r²SCAN+rVV10."}, {"quantity": "reverse barrier", "definition": "The energy of the saddle less that of the path's end.", "eV": {"r²SCAN+rVV10": 1.22, "HSE06-D3(BJ)": 1.3, "rev-vdW-DF2": 1.2, "RPBE": 1.11}, "agreement": "The slab's 3 methods with dispersion span 0.10 eV, or 8% of r²SCAN+rVV10's value.", "zero_point_term_to_add_eV": {"r²SCAN+rVV10": -0.09}}, {"quantity": "adsorption energy", "definition": "The energy of the adsorbed complex less that of the reactants apart. It's negative where the gas binds, before it reacts. Only places near the reacting sites were searched.", "eV": {"r²SCAN+rVV10": -1.01, "HSE06-D3(BJ)": -1.23, "rev-vdW-DF2": -0.86, "RPBE": -0.12}, "agreement": "The slab's 3 methods with dispersion agree on the sign, and span 0.37 eV, or 37% of r²SCAN+rVV10's value. RPBE, without dispersion, has the same sign as r²SCAN+rVV10."}, {"quantity": "reaction energy", "definition": "The energy of the path's end less that of the reactants apart. It's negative where the step releases energy. The product is the minimum in which this path ends, and may not be the lowest.", "eV": {"r²SCAN+rVV10": -1.14, "HSE06-D3(BJ)": -1.35, "rev-vdW-DF2": -1.03, "RPBE": -0.26}, "agreement": "The slab's 3 methods with dispersion agree on the sign, and span 0.32 eV, or 28% of r²SCAN+rVV10's value. RPBE, without dispersion, has the same sign as r²SCAN+rVV10."}], "rate_constants": {"about": "log₁₀ of rates in s⁻¹ over one saddle at one site, by harmonic transition-state theory. Each takes its method's energies, and r²SCAN+rVV10's quantum vibrations of the atoms that the zero-point terms cover, with those under 50 cm⁻¹ raised to that. The spread is that of the methods with dispersion. It isn't the whole error, since tunnelling, other paths, anharmonic motion and the other atoms' entropy are left out. None is given where a barrier is too low for the theory, or from a molecule that the method binds by under 3kT. They haven't been checked against measurements, and aren't rates of growth or etching.", "tables": [{"of": "From the adsorbed complex over the saddle. The molecule can desorb instead, so this doesn't rank gases by how readily they react.", "rates": [{"celsius": 400, "log10_per_second": {"r²SCAN+rVV10": 5.2, "HSE06-D3(BJ)": 4.4, "rev-vdW-DF2": 5.5, "RPBE": null}, "spread_in_decades": 1.1}, {"celsius": 550, "log10_per_second": {"r²SCAN+rVV10": 6.6, "HSE06-D3(BJ)": 6.0, "rev-vdW-DF2": 6.9, "RPBE": null}, "spread_in_decades": 0.9}, {"celsius": 700, "log10_per_second": {"r²SCAN+rVV10": 7.5, "HSE06-D3(BJ)": 7.0, "rev-vdW-DF2": 7.8, "RPBE": null}, "spread_in_decades": 0.8}]}, {"of": "Backwards from the path's end over the saddle.", "rates": [{"celsius": 400, "log10_per_second": {"r²SCAN+rVV10": 4.2, "HSE06-D3(BJ)": 3.6, "rev-vdW-DF2": 4.3, "RPBE": 5.1}, "spread_in_decades": 0.7}, {"celsius": 550, "log10_per_second": {"r²SCAN+rVV10": 5.8, "HSE06-D3(BJ)": 5.3, "rev-vdW-DF2": 5.9, "RPBE": 6.5}, "spread_in_decades": 0.6}, {"celsius": 700, "log10_per_second": {"r²SCAN+rVV10": 6.9, "HSE06-D3(BJ)": 6.5, "rev-vdW-DF2": 7.0, "RPBE": 7.5}, "spread_in_decades": 0.5}]}]}, "notes": ["HSE06-D3(BJ)'s exact exchange is on VASP's coarser grid (PRECFOCK = Fast). "], "states": {"about": "All of these are r²SCAN+rVV10's, unless a key names another method. An atom's number is its place in the cell, and a bonded neighbour is any atom within about 1.3 times the sum of the covalent radii, which at a saddle can be a mere contact. Energies count from the surface before the step, with any arriving gas far away. An imaginary wavenumber is from DFT's curvature along a direction that the optimiser's model gave, so its size is roughly a lower limit. Stiff vibrations are the harmonic ones above 1300 cm⁻¹, of the atoms around the reacting bonds alone. A slab's gap and edges are those of the whole thin slab at its k-points, surface states and underside included, so they aren't the material's own. Those points omit Γ, so they can overstate even the slab's gap, and serve only to compare states. Where a molecule has no bound empty level, its LUMO is a state of its box. The dipole is the whole cell's, and is positive where its positive end is on top. Bader's charges are from VASP's smooth valence density, in basins that critic2 found, and in tests lay up to 0.23 e from those of our DFT code (about 6% of Si's, and 10% of H's). ", "in_order": [{"state": "the surface before the step", "is": "a minimum", "bonded_neighbours_Å": {"P4": "In7 2.51, In8 2.51, In16 2.57", "In8": "P5 2.51, P4 2.51, P20 2.52"}, "bader_charges_e": {"P4": -0.79, "In8": 0.84}, "gap_eV": {"r²SCAN+rVV10": 1.96, "HSE06-D3(BJ)": 2.37}, "band_edges_from_the_vacuum_eV": {"r²SCAN+rVV10": {"highest_filled": -5.61, "lowest_empty": -3.66}, "HSE06-D3(BJ)": {"highest_filled": -5.83, "lowest_empty": -3.46}}, "dipole_e_Å": -0.01}, {"state": "the arriving gas", "is": "a molecule of AsC₄H₁₁", "lengths_Å": {"As73–H87": 1.52}, "stiff_vibrations_per_cm": [2152, 2167], "bonded_neighbours_Å": {"As73": "H87 1.52, H88 1.52, C74 2.01", "H87": "As73 1.52"}, "bader_charges_e": {"As73": 0.71, "H87": -0.26}, "homo_lumo_gap_eV": {"r²SCAN+rVV10": 5.73, "HSE06-D3(BJ)": 5.98}}, {"state": "the adsorbed complex", "is": "a minimum off the path, the lowest that was found with the gas whole, which may lie at another site", "energy_eV": -1.01, "lengths_Å": {"As73–H87": 1.51, "As73–In8": 2.81, "H77–In9": 3.14}, "stiff_vibrations_per_cm": [2209, 2245], "bonded_neighbours_Å": {"In8": "P20 2.54, P4 2.54, P5 2.54, As73 2.81", "In9": "P5 2.50, P6 2.51, P21 2.52", "As73": "H88 1.50, H87 1.51, C74 1.99, In8 2.81", "H77": "C75 1.09", "H87": "As73 1.51"}, "bader_charges_e": {"In8": 0.87, "In9": 0.83, "As73": 0.68, "H77": -0.02, "H87": -0.22, "sum over the atoms from the gas": 0.16}, "gap_eV": {"r²SCAN+rVV10": 1.97, "HSE06-D3(BJ)": 2.39}, "dipole_e_Å": 0.62}, {"state": "the path's start", "is": "a minimum", "energy_eV": -0.91, "lengths_Å": {"As73–In8": 2.83, "H87–P4": 3.49, "As73–H87": 1.51}}, {"state": "the saddle", "is": "a saddle", "energy_eV": 0.08, "lengths_Å": {"As73–In8": 2.66, "H87–P4": 1.71, "As73–H87": 1.84}, "angles_deg": {"H87–As73–In8": 75, "As73–H87–P4": 125}, "imaginary_wavenumber_per_cm": 693, "stiff_vibrations_per_cm": [2168], "bonded_neighbours_Å": {"P4": "H87 1.71, In7 2.50, In16 2.56, In8 2.61", "In8": "P20 2.52, P5 2.54, P4 2.61, As73 2.66", "As73": "H88 1.52, H87 1.84, C74 2.02, In8 2.66", "H87": "P4 1.71, As73 1.84"}, "bader_charges_e": {"P4": -0.76, "In8": 0.85, "As73": 0.28, "H87": 0.0, "sum over the atoms from the gas": -0.05}, "gap_eV": {"r²SCAN+rVV10": 1.98, "HSE06-D3(BJ)": 2.39}, "dipole_e_Å": 0.4}, {"state": "the path's end", "is": "a minimum", "energy_eV": -1.14, "lengths_Å": {"As73–In8": 2.62, "H87–P4": 1.42, "As73–H87": 4.35}, "stiff_vibrations_per_cm": [2142, 2384], "bonded_neighbours_Å": {"P4": "H87 1.42, In7 2.53, In16 2.57, In8 2.68", "In8": "P5 2.55, P20 2.59, P4 2.68, As73 2.62", "As73": "H88 1.52, C74 2.03, In8 2.62", "H87": "P4 1.42"}, "bader_charges_e": {"P4": -0.19, "In8": 0.83, "As73": 0.24, "H87": -0.43, "sum over the atoms from the gas": -0.63}, "gap_eV": {"r²SCAN+rVV10": 1.95, "HSE06-D3(BJ)": 2.39}, "dipole_e_Å": 0.14}]}, "structures": {"about": "Positions in Å of the reacting groups and the atoms that hold them, with the vacuum along +z. The slab is periodic in its plane, so two bonded atoms may be printed a cell apart. The minima and saddles are r²SCAN+rVV10's.", "the path's start": "P4 2.08 4.13 15.96; P5 6.24 4.16 16.00; In7 0.01 5.37 15.32; In8 4.16 5.53 15.50; In16 2.09 2.88 13.74; P20 4.17 7.27 13.67; As73 3.73 6.72 18.04; C74 4.69 7.81 19.42; C75 4.25 7.34 20.80; H76 4.74 7.95 21.56; H77 3.17 7.44 20.94; H78 4.52 6.29 20.98; C79 6.18 7.59 19.21; H80 6.74 8.14 19.97; H81 6.45 6.53 19.30; H82 6.50 7.95 18.22; C83 4.31 9.27 19.21; H84 4.87 9.89 19.93; H85 4.58 9.62 18.21; H86 3.24 9.45 19.37; H87 3.61 5.43 18.81; H88 2.31 7.17 18.26", "the saddle": "P4 2.09 4.25 15.80; P5 6.24 4.15 15.99; In7 -0.06 5.42 15.30; In8 4.26 5.69 15.59; In16 2.09 2.78 13.70; P20 4.18 7.29 13.65; As73 3.22 6.21 17.99; C74 3.97 7.16 19.61; C75 2.96 7.06 20.74; H76 3.35 7.57 21.62; H77 2.01 7.53 20.47; H78 2.76 6.02 21.01; C79 5.27 6.46 19.96; H80 5.72 6.94 20.84; H81 5.12 5.40 20.20; H82 6.00 6.52 19.14; C83 4.22 8.61 19.22; H84 4.65 9.15 20.08; H85 4.92 8.70 18.38; H86 3.29 9.12 18.93; H87 2.35 4.68 17.43; H88 2.10 7.17 17.62", "the path's end": "P4 2.15 4.44 15.60; P5 6.26 4.09 15.99; In7 -0.15 5.46 15.30; In8 4.40 5.84 15.94; In16 2.10 2.82 13.61; P20 4.18 7.21 13.75; As73 3.84 7.18 18.13; C74 5.45 6.81 19.31; C75 5.35 5.37 19.79; H76 6.14 5.16 20.51; H77 4.39 5.17 20.27; H78 5.47 4.66 18.96; C79 6.78 7.06 18.61; H80 7.61 6.91 19.32; H81 6.92 6.36 17.78; H82 6.85 8.08 18.22; C83 5.30 7.77 20.49; H84 6.12 7.60 21.20; H85 5.34 8.81 20.17; H86 4.35 7.61 21.02; H87 1.94 3.54 16.68; H88 4.41 8.47 17.55"}, "run_times": ["relaxations with the learned potential PET-MAD and D3(BJ) (72 atoms): 23 s on 8 vCPUs (AMD EPYC).", "search for the step's paths with the learned potential PET-MAD and D3(BJ) (88 atoms): 2,556 s on 16 vCPUs (AMD EPYC).", "r²SCAN+rVV10 relaxation in VASP, with the learned potential PET-MAD choosing the steps, 4 runs (72 to 88 atoms): 824 to 4,613 s each on 32 vCPUs (AMD EPYC).", "r²SCAN+rVV10 single point in VASP, after a rough start in RPBE, 7 runs (72 to 88 atoms): 577 to 1,218 s each on 32 vCPUs (AMD EPYC, Intel Xeon).", "r²SCAN+rVV10 relaxation of a molecule in VASP, with the learned potential PET-MAD choosing the steps (16 atoms): 1,611 s on 8 vCPUs (AMD EPYC).", "r²SCAN+rVV10 single point of a molecule in VASP, after a rough start in RPBE (16 atoms): 206 s on 8 vCPUs (AMD EPYC).", "r²SCAN+rVV10 search for saddles and their ends in VASP, with the learned potential PET-MAD choosing the steps (88 atoms): 21,132 s on 32 vCPUs (AMD EPYC).", "rev-vdW-DF2 single point of a molecule in VASP, after a rough start in RPBE (16 atoms): 117 s on 8 vCPUs (Intel Xeon).", "RPBE single point of a molecule in VASP, after a rough start in RPBE (16 atoms): 42 s on 8 vCPUs (Intel Xeon).", "HSE06-D3(BJ) single point of a molecule in VASP, after a rough start in RPBE (16 atoms): 48 s on 8 vCPUs (Intel Xeon).", "rev-vdW-DF2 single point in VASP, after a rough start in RPBE, 4 runs (72 to 88 atoms): 325 to 465 s each on 32 vCPUs (AMD EPYC, Intel Xeon).", "RPBE single point in VASP, after a rough start in RPBE, 4 runs (72 to 88 atoms): 227 to 478 s each on 32 vCPUs (AMD EPYC).", "HSE06-D3(BJ) single point in VASP, after a rough start in RPBE, 4 runs (72 to 88 atoms): 2,267 to 5,635 s each on 32 vCPUs (AMD EPYC).", "r²SCAN+rVV10 force constants by finite differences in VASP, 4 runs (72 to 88 atoms): 6,130 to 19,706 s each on 32 vCPUs (AMD EPYC).", "r²SCAN+rVV10 force constants by finite differences in VASP (16 atoms): 2,206 s on 8 vCPUs (Intel Xeon)."]}